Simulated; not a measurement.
{"formula": "ScCu", "space_group": "Pm-3m", "property": "surface energy and work function", "of": {"face": "(1 0 0)", "terminations": ["Sc, with Cu at 1.62 Å beneath it as cut", "Cu, with Sc at 1.62 Å beneath it as cut"]}, "method": {"name": "r²SCAN on a slab", "program": "dft", "known_error": "In our r²SCAN tests, work functions were 0.2 eV too low on average and up to 0.7 (37 faces of 16 crystals), and five elements' mean surface energies within 21% of measurement; compounds' are untested."}, "notes": ["The surface stress is rough: in our test on one face of a metal, it went from 0.8 to 1.9 N/m with the mesh and the thickness.", "The cut breaks 38.2 Sc–Cu (2.80 Å), 9.5 Cu–Cu (3.24 Å) and 9.5 Sc–Sc (3.24 Å) bonds per nm², for the two new faces together.", "The slab's two sides differ, so its energy and stress are their means, and any pair of numbers is in the order of the terminations.", "The slab is bare and stoichiometric. A learned potential (PET-OMat) chose its cut and starting positions, from which r²SCAN relaxed it, with its middle held. A reconstruction may have been missed, and no other thickness was tried."], "caution": "The crystal's structure or ground state is in some doubt; see the notes after the results.", "structure": {"cell": {"a": 3.236}, "sites": [["Sc", "1a", 0, 0, 0], ["Cu", "1b", 0.5, 0.5, 0.5]], "relaxed_in": "r²SCAN", "starting_structure": "a measured one from the Crystallography Open Database", "slab": {"atoms": 10, "thickness_A": 16.2, "surface_cell": {"a": 3.24, "b": 3.24, "gamma": 90.0}}}, "values": {"mean_surface_energy_J_per_m2": 1.73, "work_function_eV": [3.49, 4.27], "mean_tensile_surface_stress_averaged_over_directions_N_per_m": 1.0, "outer_atoms_move_out_from_slab_middle_A": [{"Sc": -0.09}, {"Cu": -0.12}]}, "ground_state": {"method": "r²SCAN", "program": "dft", "energy_above_hull_meV_per_atom": 0, "magnetic_order": "none"}, "notes_on_the_results": {"notes": ["The remaining notes are on the crystal's structure and ground state.", "Learned potentials relaxed some other structures of this formula and put them higher, and DFT didn't calculate them, so one may still be lower."]}, "run_times": {"this_property": ["The learned potential PET-OMat, first guess at the structure, which DFT may not use (2 atoms): 9 s on 4 vCPUs (Intel Xeon).", "The learned potential PET-OMat, screening and relaxations of candidate slabs, 3 runs (at most 112 atoms): from 21 s (1 face) to 66 s (7 faces) on 16 vCPUs (AMD EPYC), summing to 1.8 min.", "r²SCAN relaxation in a fixed cell, 2 runs (cell with vacuum): 34 s (14 atoms, 96 k-points, 5 steps) and 80 s (10 atoms, 144 k-points, 4 steps) on 4 vCPUs.", "r²SCAN relaxation in a fixed cell, 2 runs (cell with vacuum): 10 s (16 atoms, 64 k-points, 5 steps) and 33 s (32 atoms, 40 k-points, 4 steps) on 16 vCPUs (AMD EPYC).", "r²SCAN single point, 7 runs: from 6 s (2 atoms, 6,069 k-points) to 63 s (4 atoms, 2,940 k-points) on 4 vCPUs, summing to 4.7 min.", "r²SCAN single point (32 atoms, 84 k-points, cell with vacuum): 30 s on 16 vCPUs (AMD EPYC).", "Together these used 75 vCPU-minutes.", "These runs were for 4 cuts of its faces together."]}}